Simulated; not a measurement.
{"step": "cyclo[C(CHC)CCCHCHCH]* → CCHCHCHC(C)CHC*", "face": "Ru(10-11)", "about": "Part of a network of reactions for the thermal atomic layer deposition of Ru on itself. The slab was cut from the crystal at rev-vdW-DF2's lattice (a = 2.711, c = 4.276 Å), and is 6.5 Å thick, with its lowest 50% of atoms held. In rev-vdW-DF2 its surface energy is 10% above that of the lowest face that was tried, (0001). In rev-vdW-DF2's tests of this slab with Cl, CO and an adatom, a finer k-mesh than the energies' moved an energy of adsorption by up to 0.02 eV (1.0%), a wider cell (where the site was the same) by 0.008 eV (0.4%), and more held layers by 0.09 eV (4.8%), where the percentages are of those energies' mean size.", "method": "Plane-wave PAW DFT in our DFT code. rev-vdW-DF2 made the structures and vibrations, from starts that learned potentials proposed, and r²SCAN+rVV10, optB88-vdW and RPBE are single points on those structures. optB88-vdW is close kin to rev-vdW-DF2, so their agreement shows little, and RPBE has no dispersion, so it binds large fragments too weakly. A star marks what is adsorbed. Each fragment is alone in its cell on a clean face, where a film that grows is crowded and rough. Energies are electronic, with no zero-point energy unless they say so. The slab is Ru56, with its lowest 28 atoms held, in a cell of 0.93 nm² by 25 Å, with a dipole correction. Its k-mesh is 2×2 shifted for structures and 3×3 for energies, which are extrapolated from a Gaussian smearing of 0.2 eV. Each energy had a search for lower electronic states. rev-vdW-DF2's also tested for a magnet, and the other methods have spin only where it found one. Wavenumbers are with the slab held still, so by the reduced mass the stretch of a bond to one of its atoms is too low, by up to about half where that atom is much the lighter. Reactants and products are each at their lowest found, and apart, from runs that aren't among those timed here. Atoms count as bonded within 1.22 times the sum of their covalent radii plus 0.1 Å, and hollows of different stacking aren't told apart.", "search": "The learned potential PET-MAD began 18 scans and 40 guesses with the bonds half made, and refined the lowest, which it also tried at 24 other places. Another learned potential climbed from 32 copies of the lowest tops. A second search began from a low pose of cyclo[C(CHC)CCCHCHCH]* that DFT had relaxed, and DFT also tried pulling that apart. DFT tried 3 of the lowest paths, and a lower one may exist. Moves between sites and conformers are taken to be faster than the step. One calculator jumped between all these structures, which is the likely cause of any warning on its trajectory's energy.", "known_errors": ["Against 15 barriers of small molecules on Ru, Rh, Ir and NiAl, derived from measurements (three are those of functionals that match molecular beams, one of them RPBE), the mean absolute error was 0.41 eV (46% of the mean size) in rev-vdW-DF2, 0.50 (55%) in r²SCAN+rVV10, 0.35 (39%) in optB88-vdW and 0.16 (18%) in RPBE. On average rev-vdW-DF2 put the 7 from the gas 0.56 eV (77%) too low, the 5 splittings on the surface 0.29 eV (31%) too low and the 3 recombinations 0.28 eV (22%) too high. In rev-vdW-DF2, 29 differences between them of over 0.2 eV (0.87 on average) were 58% off, and 86% had the right sign. So rev-vdW-DF2 missed our pass mark (0.2 eV and 25%, with differences under 50% off and 85% right in sign). RPBE met it. Trends between faces are barely tested. No measured case had a halogen, a precursor or a large ligand, or was on Mo or a silicide.", "A random 162 steps were searched again on PET-MAD alone, about three times as hard and from another seed. In rev-vdW-DF2 its top was over 0.1 eV lower (about 14% of a typical barrier) in 24, and that much higher in 11. Only 10 of the lower ones were converged saddles that lead to the products, and those were at most 0.5 eV lower.", "As a test of the program alone, VASP made r²SCAN+rVV10 single points on the same structures for 1099 steps of smaller fragments without spin. Its barriers differed from our DFT code's by a mean 0.004 eV (0.6% of their mean size), and by at most 0.03."], "outcome": "The top is a saddle that was converged on DFT's forces, with a negative curvature along its mode. DFT relaxations from its two sides gave the structures before and after it. Those could stop at 0.05 eV/Å, so either may be a shelf and no true minimum.", "top_above_the_reactants_eV": {"rev-vdW-DF2": 1.23, "r²SCAN+rVV10": 1.34, "optB88-vdW": 1.09, "RPBE": 0.73, "range": "0.61 eV, 56% of their mean size (0.25 eV without RPBE)"}, "reaction_energy_eV": {"rev-vdW-DF2": -0.38, "r²SCAN+rVV10": -0.47, "optB88-vdW": -0.25, "RPBE": -0.36, "range": "0.22 eV, 60% of their mean size (0.22 eV without RPBE)", "signs": "agree"}, "rates": {"about": "By transition-state theory, at kT/h over the highest in free energy of the top and the two sides, with no tunnelling, diffusion or count of equivalent paths. Where two fragments meet, a constant is per site, and is to be multiplied by both coverages. The adsorbate's atoms vibrate harmonically on a rigid slab, with imaginary modes and those under 50 cm⁻¹ raised to that, which understates the entropy of what is loosely bound.", "°C": [200, 300, 400], "forward": {"rev-vdW-DF2_zero_point_change_to_the_top_eV": -0.06, "rev-vdW-DF2_prefactor_over_the_top_at_300_°C_per_s": "2.6e+13", "log10_rate_constant_per_s": {"rev-vdW-DF2": [0.9, 3.1, 4.7], "r²SCAN+rVV10": [-0.3, 2.2, 3.9], "optB88-vdW": [2.3, 4.3, 5.7], "RPBE": [6.2, 7.5, 8.5], "range": [6.5, 5.3, 4.6], "range_without_RPBE": [2.6, 2.1, 1.8]}}, "backward": {"rev-vdW-DF2_zero_point_change_to_the_top_eV": 0.02, "rev-vdW-DF2_prefactor_over_the_top_at_300_°C_per_s": "2.2e+13", "log10_rate_constant_per_s": {"rev-vdW-DF2": [-4.0, -0.9, 1.2], "r²SCAN+rVV10": [-6.2, -2.7, -0.3], "optB88-vdW": [-1.2, 1.4, 3.2], "RPBE": [1.5, 3.6, 5.1], "range": [7.7, 6.3, 5.4], "range_without_RPBE": [5.0, 4.1, 3.5]}}}, "in_rev-vdW-DF2": {"apart": {"cyclo[C(CHC)CCCHCHCH]*": "C to 3 Ru; C to 2 Ru (×3); C to 1 Ru (×4)", "CCHCHCHC(C)CHC*": "C to 4 Ru (×3); C to 1 Ru (×5)"}, "along_the_path": {"before": {"eV_against_the_top_on_the_structures_mesh": -0.8, "parting_C5–C6_Å": 1.42, "bonded": "C to 4 Ru; C to 1 Ru; C to 2 Ru (×2)"}, "top": {"eV_against_the_top_on_the_structures_mesh": 0.0, "parting_C5–C6_Å": 2.37, "bonded": "C to 4 Ru; C to 1 Ru; C to 3 Ru (×2)"}, "after": {"eV_against_the_top_on_the_structures_mesh": -0.41, "parting_C5–C6_Å": 2.87, "bonded": "C to 4 Ru; C to 1 Ru; C to 3 Ru (×2)"}}, "at_the_top": {"bonds_to_the_slab_Å": {"C1–Ru(s)": [2.11, 2.16, 2.17, 2.19], "C2–Ru(s)": [2.38], "C5–Ru(s)": [1.93, 2.12, 2.16], "C6–Ru(s)": [1.95, 2.04, 2.52]}, "own_bonds_Å": {"C1–C2": 1.44, "C2–C4": 1.47, "C4–C5": 1.45, "C6–C7": 1.41, "C7–C9": 1.39, "C4–C11": 1.39, "C9–C11": 1.4}, "bader_charge_e": -1.35, "bader_charges_e": {"C1": -0.56, "C2": -0.08, "C4": 0.02, "C5": -0.44, "C6": -0.42, "C7": -0.01, "C9": 0.01, "C11": -0.0}, "work_function_eV": {"clean": 5.2, "with_it": 4.48}, "d_band_centre_of_the_bonded_atoms_when_clean_eV": -1.38, "largest_move_of_a_slab_atom_Å": 0.16, "wavenumbers_cm-1": "87i 95 155 186 244 250 320 326 378 417 447 470 529 567 603 671 701 772 811 854 933 953 1019 1112 1134 1169 1221 1254 1342 1374 1472 1516 3007 3011 3055 3074", "structure_Å": "C1 0.00 0.00 0.91; C2 -0.15 -0.86 2.06; H3 -0.83 -0.59 2.88; C4 0.78 -1.97 2.30; C5 1.59 -2.30 1.14; C6 2.40 -4.50 1.43; C7 2.34 -4.57 2.83; H8 2.91 -5.41 3.25; C9 1.62 -3.80 3.74; H10 1.66 -4.15 4.78; C11 0.83 -2.67 3.50; H12 0.20 -2.30 4.32; Ru(s) 1.20 -1.25 -0.44; Ru(s) 1.22 1.38 -0.23; Ru(s) -1.40 1.42 0.06; Ru(s) -1.42 -1.32 0.09; Ru(s) 1.23 -3.99 -0.16; Ru(s) 3.42 -2.59 0.13; Ru(s) 3.47 -5.38 0.06"}}, "run_times": ["a search for a fragment's poses with the learned potential PET-MAD (68 atoms): 713 s on 16 vCPUs (Intel Xeon).", "a search for a step's saddles with the learned potential PET-MAD, 2 runs (68 atoms): 714 to 989 s each on 16 vCPUs (AMD EPYC).", "rev-vdW-DF2 search for a saddle and its ends in our DFT code, with the learned potential PET-MAD choosing the steps, 4 runs (68 atoms): 528 to 2,911 s each on 16 vCPUs (AMD EPYC, Intel Xeon).", "rev-vdW-DF2 relaxation of a slab in our DFT code (56 atoms): 27 s on 16 vCPUs (AMD EPYC).", "rev-vdW-DF2 single point on a slab in our DFT code, with a search for lower electronic states, 3 runs (56 to 68 atoms): 19 to 386 s each on 16 vCPUs (AMD EPYC).", "r²SCAN+rVV10 single point on a slab in our DFT code, with a search for lower electronic states, 2 runs (56 to 68 atoms): 107 to 362 s each on 16 vCPUs (AMD EPYC, Intel Xeon).", "optB88-vdW single point on a slab in our DFT code, with a search for lower electronic states, 2 runs (56 to 68 atoms): 51 to 68 s each on 16 vCPUs (AMD EPYC, Intel Xeon).", "RPBE single point on a slab in our DFT code, with a search for lower electronic states, 2 runs (56 to 68 atoms): 29 to 134 s each on 16 vCPUs (AMD EPYC, Intel Xeon).", "searches for saddles and their ends with a learned potential, and not DFT (68 atoms): 15 s on one shared H100.", "rev-vdW-DF2 force constants of an adsorbate by finite differences in our DFT code, 2 runs (68 atoms): 606 to 1,010 s each on 16 vCPUs (AMD EPYC, Intel Xeon)."]}